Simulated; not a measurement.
{"formula": "Ba2Ir2Ge2B", "space_group": "C2/m", "property": "Mössbauer parameters", "of": {"nucleus": "193Ir"}, "method": {"name": "r²SCAN", "program": "dft", "known_error": "These runs use's own PAW data, which differ from the ground state's."}, "notes": ["Spin–orbit coupling is left out, which can move the gradients at and beside Ir. In our tests it moved some heavy elements' by next to nothing, and Bi's in Bi₂Se₃ by over half."], "values": {"sites": {"Ir": {"isomer_shift_mm_per_s": 0.88, "quadrupole_splitting_mm_per_s": 1.25, "Vzz_1e21_V_per_m2": 8.08, "asymmetry": 0.14, "Vzz_axis": "at 65° to its shortest bond (to B)"}}}, "structure": {"cell": {"a": 11.874, "b": 4.328, "c": 7.862, "beta": 125.55}, "sites": [["Ba", "4i", 0.4404, 0, 0.6799], ["Ir", "4i", 0.1851, 0, 0.0661], ["Ge", "4i", 0.2037, 0, 0.77], ["B", "2a", 0, 0, 0]], "relaxed_in": "r²SCAN", "starting_structure": "a calculated one from the Alexandria database"}, "ground_state": {"method": "r²SCAN", "program": "dft", "energy_above_hull_meV_per_atom": 0, "magnetic_order": "none"}, "notes_on_the_results": {"notes": ["The parameters are for atoms at rest. Velocities are for the γ ray of 73 keV. The splitting has the sign of eQVzz, for the ground level's tabulated quadrupole moment Q of +751 mb (Stone, IAEA, INDC(NDS)-0833, 2021).", "By Löwdin's projections in the DFT code, Ir's d orbitals hold 7.95 electrons, and dxy + dx²−y² − (dxz + dyz)/2 − dz² is −0.13, with z along the axis of Vzz. These counts move charge from anions to cations, so they compare only between sites with like neighbours, and to about 0.03 electron. A positive imbalance makes Vzz more positive, but uneven p orbitals, which aren't counted, often outweigh it.", "The isomer shift is against Ir metal, from the density at the nucleus by a straight line that is fitted to the measured shifts of 7 sites. So few sites make the known error itself unsure, and five of them are complex ions, which we calculated in salts of our own choice."]}, "run_times": {"this_property": ["r²SCAN single point with electric field gradients (7 atoms, 2,700 k-points): 24 s on 16 vCPUs (Intel Xeon).", "r²SCAN single point with electric field gradients on a coarser k-mesh as a check (7 atoms, 1,120 k-points): 1.9 min on 4 vCPUs (Intel Xeon).", "r²SCAN single point (7 atoms, 540 k-points): 11 s on 16 vCPUs (AMD EPYC).", "Together these used 17 vCPU-minutes."]}}